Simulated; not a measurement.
{"formula": "Ta2V4C3P3", "space_group": "C2/c", "property": "Bader charges", "method": {"name": "r²SCAN, with Bader's analysis of the density", "program": "our DFT code", "known_error": "In our tests on over 100 crystals, our DFT code's and VASP's mean charges of an element differed by 0.01 e in the median, and by about 0.3 e at most, in perchlorates, where our DFT code's match a calculation with all the electrons."}, "notes": ["A Bader charge is not an oxidation state: in a salt it's usually smaller, and in an alloy it also counts how the atoms share the space.", "Our own script averages the atoms' charges, and gives any maximum of the density on a bond between two like atoms of a non-metal or metalloid to those atoms.", "Electrons between the atoms, as in an electride, count as an atom's unless the density has a maximum there.", "The values leave out spin–orbit coupling."], "values": {"mean_charges_e": {"Ta": 1.76, "V": 1.37, "C": -1.83, "P": -1.17}, "mean_basin_volumes_Å3": {"Ta": 11.4, "V": 8.5, "C": 11.3, "P": 17.3}}, "structure": {"cell": {"a": 9.453, "b": 5.458, "c": 11.514, "beta": 105.85}, "sites": [["Ta", "8f", 0.0504, 0.0844, 0.8969], ["V", "8f", 0.1155, 0.4213, 0.0961], ["V", "8f", 0.2158, 0.4139, 0.4037], ["C", "4c", 0.25, 0.25, 0], ["C", "8f", 0.0846, 0.2538, 0.5], ["P", "4e", 0, 0.5619, 0.25], ["P", "8f", 0.1774, 0.0944, 0.2501]], "relaxed_in": "r²SCAN", "starting_structure": "a calculated one from the Open Quantum Materials Database"}, "ground_state": {"method": "r²SCAN", "program": "our DFT code", "energy_above_hull_meV_per_atom": 23, "magnetic_order": "none"}, "run_times": {"this_property": ["Our DFT code, r²SCAN single point with Bader charges (24 atoms, 324 k-points): 33 s on 16 vCPUs (AMD EPYC)."]}}